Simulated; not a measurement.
{"property": "core-level binding energies and their shifts (XPS)", "surface": "amorphous InGaZnO₄ with 6.9 OH per nm²", "species": "HfCp(NMe2)3 ((cyclopentadienyl)tris(dimethylamido)hafnium), adsorbed whole. Its Hf is bonded to 1 O of the surface; 1 of its N is bonded to 1 Ga of the surface. It accepts 1 hydrogen bond.", "structure_from": "r²SCAN+rVV10 in our DFT code relaxed it, after a search with a learned potential. It's the lowest structure found in which the adsorbate stays whole, and its reactions, which may lead lower, weren't searched for. In that functional it lies at -2.53 eV from the clean slab and the free adsorbate.", "series": ["Core levels after adsorption of compounds of Hf on amorphous InGaZnO₄ with 6.9 OH per nm², changing the ligands", "Core levels after adsorption of HfCp(NMe2)3 on hydroxylated amorphous oxides, changing the oxide"], "slab": "The slab was cut from a glass that the learned potential PET-MAD-S 1.6 quenched from the melt, and that r²SCAN+rVV10 relaxed to zero stress. Its lower part is held, and carries three split water molecules. That potential placed the water, and annealed the slab, and r²SCAN+rVV10 then chose among several forms. Here its cell has 55 O, 12 Zn, 12 In, 12 Ga, 37 H, Hf, 11 C and 3 N in all, on 1.16 nm², which makes 0.86 of the added species per nm². This is one patch of 1.2 nm² of one glass, whose sites differ from each other and from other patches'. The clean face is metastable, as a rearranged form of a slab of 105 atoms lies about 0.4 eV lower in r²SCAN+rVV10.", "definition": "A binding energy is the energy that takes one electron out of that atom's core shell, with the other electrons relaxed and the nuclei held, as in the main line of an X-ray photoelectron spectrum (XPS). It counts from the clean face's vacuum level, with the substrate's own lines held where they are on the clean face, as spectra are aligned in practice. A measured spectrum counts from the sample's Fermi level, and so lies several eV lower, so it's the distances between the lines here, the substrate's included, that compare with one. A shift is this line less the other, so that a positive one is a higher binding energy. Its initial-state part is the change in the depth of the shell's Kohn–Sham level without a hole, and its final-state part is the rest, which is negative where the hole is better screened. Satellites, multiplets and vibrations are left out.", "method": "Plane-wave PAW DFT in VASP 6.6.1, in r²SCAN, HSE06 and PBEsol, all on that one structure, with a cutoff of 450 eV, real-space projectors, Gaussian smearing of 0.05 eV, the Γ point, and the Coulomb kernel cut off across the vacuum. The PAW files are O, Zn, In_d, Ga_d, H, Hf_sv_GW, C and N_GW. Each energy is the difference of two self-consistent total energies, with and without the hole (ΔSCF). The hole is spherical and has no spin, and the rest of the core is frozen. The runs have no spin. The electron leaves the slab. Our own classical correction turns the thin slab, with a hole in every cell, into a thick solid with one hole. It treats the hole as a charge in a layered dielectric (after Komsa and Pasquarello, Phys. Rev. Lett. 110, 095505, 2013), whose permittivity is the slab's own answer to a field in r²SCAN. With a hole the bands' fillings are held, with few or no empty bands, so VASP's warnings of too few bands and of their order are expected. The energy is minimised until a step gains under 3 meV, or for at most 16 steps (twice, if those still gain over 30), in PBEsol from the ground state's orbitals, and then in each other functional from the last one's. That aims at the state which grows out of the ground state, though where the hole pulls an empty level down, electrons can drift into it. Charges are Bader's, from critic2, and count the hole's own. They're only a rough guide to a shift, since a hole makes its atom's basin swell, and the border between two atoms of one element moves easily. So a species' gain of Bader electrons overstates what the hole draws from the slab, most of all where its atom is bonded to the surface. A bond here is a distance within about 0.4 Å of the sum of two covalent radii.", "scale": "The calculation gives only differences, so each functional is made to match one measured line of each element, which no shift depends on: Hf 4f7/2 at 14.2 eV from the Fermi level in hafnium (as given by the X-Ray Data Booklet), with HSE06 made to match r²SCAN on HfCl4 gas instead; N 1s at 405.52 eV in NH3 gas (as given by Jana and Herbert, 2023); C 1s at 290.84 eV in CH4 gas (as given by Wang and Chong, 2025); O 1s at 539.9 eV in H2O gas (as given by Ozaki et al., 2016); Ga 2p3/2 at 1116.4 eV from the Fermi level in gallium (as given by the X-Ray Data Booklet), with HSE06 made to match r²SCAN on GaMe3 gas instead; In 3d5/2 at 443.9 eV from the Fermi level in indium (as given by the X-Ray Data Booklet), with HSE06 made to match r²SCAN on InMe3 gas instead; Zn 2p3/2 at 1021.8 eV from the Fermi level in zinc (as given by the X-Ray Data Booklet), with HSE06 made to match r²SCAN on ZnMe2 gas instead. ", "known_errors": "Our lab check was on OH, water and small molecules on oxides, half of them on TiO₂. r²SCAN missed 14 measured shifts between two lines of one element in one sample by 0.30 eV on average, or 11% of their mean size (HSE06 by 0.31 eV and PBEsol by 0.29 eV), and by 1.1 at most, and had the right sign in 14 of the 14 of 0.2 eV or more. It missed 4 distances between lines of unlike elements by 0.34 eV on average, or 0.16% (HSE06 by 0.26 eV and PBEsol by 0.53 eV), and by 0.5 at most. That met our own marks. It had no case like this one, with such a species on this sort of substrate, so these values' errors may be larger. A transition metal's own line in a compound is less sure: r²SCAN missed 6 measured shifts of Ti, Cr, Fe and Co between gases by 0.45 eV on average, or 18% (HSE06 by 0.30 eV). The scale of Hf, Ga, In and Zn is set in a metallic crystal, and carries over to other materials less well. On such scales r²SCAN's binding energies of gases were off from measurements by -0.1 to +0.1 eV for Sn, -1.2 to -0.3 eV for Ti, -1.1 to -0.3 eV for Cr, +0.3 to +0.4 eV for Fe and +0.2 to +0.9 eV for Co (at most 0.3%), and no other element was tested. A distance between such a line and another element's has that error too, and shifts between like compounds should be surer. On the molecules by which we chose the PAW files, r²SCAN's shifts differed on average from those of all-electron PySCF, whose whole core relaxes, by 0.04 eV for Hf (2%; 3 molecules; 0.25 eV in the final-state part alone), 0.04 eV for N (1%; 8 molecules; 0.02 eV in the final-state part alone), 0.05 eV for C (1%; 10 molecules; 0.03 eV in the final-state part alone), 0.03 eV for O (2%; 8 molecules; 0.05 eV in the final-state part alone), 0.04 eV for Ga (2%; 4 molecules; 0.29 eV in the final-state part alone), 0.04 eV for In (2%; 3 molecules; 0.08 eV in the final-state part alone) and 0.14 eV for Zn (6%; 3 molecules; 0.29 eV in the final-state part alone). In tests on a few insulators and semiconductors, a line moved by 0.03 eV on average and 0.16 at most with the holes twice as far apart, at the same coverage (21 holes, in PBEsol); by 0.03 eV on average and 0.10 at most with a thicker slab (9 holes, in PBEsol); by 0.01 eV on average and 0.08 at most with a finer k-mesh (15 holes, in PBEsol); by 0.03 eV on average and 0.13 at most with a cutoff of 600 eV and exact projectors (9 holes, in r²SCAN). Between our thin slabs of one compound, the distance of the substrate's own lines from each other varies by up to about 0.4 eV (0.7 in SrTiO₃). No shift of a surface species from a free molecule was checked against measurements, and such a one also has the error of the face's vacuum level. The lines are for this coverage, and include the field of the species in the other cells. In three PBEsol tests outside metals, a quarter of the coverage moved a line by 0.14 to 0.37 eV, or 14 to 27% of the species' change to the vacuum level. A line also depends on its structure: bonds 0.02 Å shorter moved one molecule's Hf 4f by 0.22 eV.", "substrate": {"about": "Its own lines are of a hole on one atom near the clean slab's middle, which is only 5 Å under its outermost atoms, moved by their initial-state shifts to the mean of that element's atoms there.", "binding_energy_eV": {"In 3d5/2": {"r²SCAN": 448.97, "HSE06": 449.05, "PBEsol": 448.82}, "Ga 2p3/2": {"r²SCAN": 1121.72, "HSE06": 1121.84, "PBEsol": 1121.49}, "Zn 2p3/2": {"r²SCAN": 1025.85, "HSE06": 1025.97, "PBEsol": 1025.75}, "O 1s": {"r²SCAN": 534.55, "HSE06": 534.54, "PBEsol": 534.64}}, "standard_deviation_of_those_atoms'_levels_in_r²SCAN_eV": {"In": 0.35, "Ga": 0.36, "Zn": 0.21, "O": 0.43}, "electronic_permittivity_in_the_slab's_middle_in_r²SCAN": 4.0, "change_of_the_vacuum_level_from_the_clean_face's_in_r²SCAN_eV": -0.57}, "lines": [{"line": "Hf 4f7/2", "atom": "Hf1", "which_is": "Hf in HfCp(NMe2)3, bonded to 3 N and 5 C, and to O of the surface", "atoms_like_it_with_itself": 1, "bond_lengths_ang": {"N": [2.06, 2.15, 2.31], "C": [2.53, 2.53, 2.53, 2.54, 2.54], "surface O": [2.13]}, "height_over_the_clean_face's_outermost_heavy_atom_ang": 1.3, "binding_energy_eV": {"r²SCAN": 20.87, "HSE06": 20.84, "PBEsol": 20.49}, "shifts": [{"from": "free HfCp(NMe2)3's Hf bonded to 3 N and 5 C", "eV": {"r²SCAN": 0.42, "HSE06": 0.46, "PBEsol": 0.32}, "initial-state_part_in_r²SCAN_eV": 1.24, "final-state_part_in_r²SCAN_eV": -0.82}], "in_r²SCAN": {"bader_charge_without_and_with_the_hole_e": [2.38, 2.34], "species'_gain_of_bader_electrons_with_the_hole": 0.19, "correction_for_the_hole's_images_already_included_eV": 3.19}}, {"line": "N 1s", "atom": "N2", "which_is": "N in HfCp(NMe2)3, bonded to 2 C and Hf, and to Ga of the surface", "atoms_like_it_with_itself": 1, "bond_lengths_ang": {"C": [1.47, 1.48], "Hf": [2.31], "surface Ga": [1.99]}, "height_over_the_clean_face's_outermost_heavy_atom_ang": 1.2, "binding_energy_eV": {"r²SCAN": 403.28, "HSE06": 403.37, "PBEsol": 403.4}, "shifts": [{"from": "free HfCp(NMe2)3's N bonded to 2 C and Hf (the mean of 3 such atoms, at 402.88 eV in r²SCAN, which lie from 402.71 to 402.98)", "eV": {"r²SCAN": 0.4, "HSE06": 0.5, "PBEsol": 0.32}, "initial-state_part_in_r²SCAN_eV": 1.3, "final-state_part_in_r²SCAN_eV": -0.9}], "in_r²SCAN": {"bader_charge_without_and_with_the_hole_e": [-1.27, -1.2], "species'_gain_of_bader_electrons_with_the_hole": 0.23, "correction_for_the_hole's_images_already_included_eV": 3.12}}, {"line": "C 1s", "atom": "C3", "which_is": "C in HfCp(NMe2)3, bonded to 3 H and N", "atoms_like_it_with_itself": 6, "bond_lengths_ang": {"H": [1.09, 1.09, 1.1], "N": [1.47]}, "height_over_the_clean_face's_outermost_heavy_atom_ang": 2.0, "binding_energy_eV": {"r²SCAN": 290.38, "HSE06": 290.43, "PBEsol": 290.29}, "shifts": [{"from": "free HfCp(NMe2)3's C bonded to 3 H and N", "eV": {"r²SCAN": -0.38, "HSE06": -0.33, "PBEsol": -0.44}, "initial-state_part_in_r²SCAN_eV": 0.5, "final-state_part_in_r²SCAN_eV": -0.88}], "in_r²SCAN": {"bader_charge_without_and_with_the_hole_e": [0.36, -0.79], "species'_gain_of_bader_electrons_with_the_hole": 0.14, "range_of_the_like_atoms'_initial-state_shifts_from_this_one_eV": [-0.13, 0.2], "correction_for_the_hole's_images_already_included_eV": 3.19}}, {"line": "N 1s", "atom": "N4", "which_is": "N in HfCp(NMe2)3, bonded to 2 C and Hf", "atoms_like_it_with_itself": 2, "bond_lengths_ang": {"C": [1.45, 1.45], "Hf": [2.06]}, "height_over_the_clean_face's_outermost_heavy_atom_ang": 3.1, "binding_energy_eV": {"r²SCAN": 402.57, "HSE06": 402.62, "PBEsol": 402.73}, "shifts": [{"from": "free HfCp(NMe2)3's N bonded to 2 C and Hf (the mean of 3 such atoms, at 402.88 eV in r²SCAN, which lie from 402.71 to 402.98)", "eV": {"r²SCAN": -0.31, "HSE06": -0.25, "PBEsol": -0.35}, "initial-state_part_in_r²SCAN_eV": 0.55, "final-state_part_in_r²SCAN_eV": -0.86}], "in_r²SCAN": {"bader_charge_without_and_with_the_hole_e": [-1.27, -1.19], "species'_gain_of_bader_electrons_with_the_hole": 0.15, "range_of_the_like_atoms'_initial-state_shifts_from_this_one_eV": [0.0, 0.14], "correction_for_the_hole's_images_already_included_eV": 3.31}}, {"line": "C 1s", "atom": "C5", "which_is": "C in HfCp(NMe2)3, bonded to H, 2 C and Hf", "atoms_like_it_with_itself": 5, "bond_lengths_ang": {"H": [1.08], "C": [1.41, 1.42], "Hf": [2.54]}, "height_over_the_clean_face's_outermost_heavy_atom_ang": 1.1, "binding_energy_eV": {"r²SCAN": 289.53, "HSE06": 289.67, "PBEsol": 289.5}, "shifts": [{"from": "free HfCp(NMe2)3's C bonded to H, 2 C and Hf", "eV": {"r²SCAN": -0.4, "HSE06": -0.36, "PBEsol": -0.49}, "initial-state_part_in_r²SCAN_eV": 0.55, "final-state_part_in_r²SCAN_eV": -0.95}], "in_r²SCAN": {"bader_charge_without_and_with_the_hole_e": [-0.25, -1.28], "species'_gain_of_bader_electrons_with_the_hole": 0.1, "range_of_the_like_atoms'_initial-state_shifts_from_this_one_eV": [-0.13, 0.07], "correction_for_the_hole's_images_already_included_eV": 3.15}}, {"line": "O 1s", "atom": "O6", "which_is": "surface O bonded to H and Ga, and to Hf of the species", "atoms_like_it_with_itself": 1, "bond_lengths_ang": {"H": [0.96], "Ga": [2.01], "species Hf": [2.13]}, "height_over_the_clean_face's_outermost_heavy_atom_ang": -0.7, "binding_energy_eV": {"r²SCAN": 536.56, "HSE06": 536.55, "PBEsol": 536.48}, "shifts": [{"from": "the substrate's own line", "eV": {"r²SCAN": 2.01, "HSE06": 2.01, "PBEsol": 1.83}, "initial-state_part_in_r²SCAN_eV": 0.89, "final-state_part_in_r²SCAN_eV": 1.12}], "in_r²SCAN": {"bader_charge_without_and_with_the_hole_e": [-1.32, -0.82], "correction_for_the_hole's_images_already_included_eV": 3.0}}, {"line": "Ga 2p3/2", "atom": "Ga7", "which_is": "surface Ga bonded to 4 O, and to N of the species", "atoms_like_it_with_itself": 1, "bond_lengths_ang": {"O": [1.87, 1.89, 1.97, 2.01], "species N": [1.99]}, "height_over_the_clean_face's_outermost_heavy_atom_ang": -0.7, "binding_energy_eV": {"r²SCAN": 1121.77, "HSE06": 1121.9, "PBEsol": 1121.55}, "shifts": [{"from": "the substrate's own line", "eV": {"r²SCAN": 0.05, "HSE06": 0.06, "PBEsol": 0.06}, "initial-state_part_in_r²SCAN_eV": -0.16, "final-state_part_in_r²SCAN_eV": 0.21}], "in_r²SCAN": {"bader_charge_without_and_with_the_hole_e": [1.89, 2.26], "correction_for_the_hole's_images_already_included_eV": 2.97}}], "agreement_of_the_functionals": {"shifts_whose_sign_they_agree_on": 6, "shifts_whose_sign_they_disagree_on": 0, "other_shifts_within_0.1_eV_of_zero_in_one_or_more": 1, "their_mean_span": "0.12 eV, or 21% of the shifts' mean size"}, "clean_face's_top_atoms'_binding_energies_in_r²SCAN_eV": ["O bonded to H, Ga and In, 2.7 Å deep: 535.99", "O bonded to H, Ga and In, 0.3 Å deep: 537.20", "Ga bonded to 4 O, 2.0 Å deep: 1121.90", "Ga bonded to 4 O, 2.5 Å deep: 1122.23", "O bonded to H and Ga, 0.0 Å deep: 536.09", "O bonded to H and Ga, 0.4 Å deep: 536.46", "O bonded to H and 2 Zn, 1.8 Å deep: 536.45", "O bonded to H, In and Zn, 0.5 Å deep: 535.83", "Ga bonded to 5 O, 1.8 Å deep: 1122.26"], "structure": {"about": "In Å, with z along the outward normal. The atoms with lines are numbered, and the rest of the species and the slab's nearest atoms follow.", "cell_ang": [[10.829, 0.0, 0.0], [0.318, 10.751, 0.0], [0.0, 0.0, 27.0]], "atoms": ["Hf1 0.00 0.00 0.00", "N2 1.90 1.32 -0.06", "C3 3.07 0.95 0.75", "N4 -0.47 0.91 1.79", "C5 1.64 -1.93 -0.17", "O6 0.35 0.76 -1.96", "Ga7 2.23 1.45 -2.01", "C 0.45 -2.37 -0.79", "C 1.37 -1.75 1.21", "C 0.02 -2.08 1.44", "C -0.55 -2.46 0.20", "H 0.32 -2.57 -1.84", "H 2.59 -1.76 -0.67", "H 2.08 -1.41 1.96", "H -0.50 -2.03 2.39", "H -1.58 -2.75 0.03", "C 1.52 2.69 0.34", "H 1.32 2.73 1.42", "H 2.33 3.39 0.12", "H 0.63 3.03 -0.19", "H 2.80 0.89 1.81", "H 3.47 -0.02 0.43", "H 3.86 1.69 0.63", "C -1.33 2.08 1.74", "C -0.04 0.69 3.15", "H -1.60 2.35 0.72", "H -2.26 1.91 2.30", "H -0.84 2.96 2.19", "H -0.90 0.50 3.82", "H 0.63 -0.16 3.23", "H 0.48 1.57 3.56", "C -3.03 -0.34 0.35", "N -2.06 0.14 -0.63", "C -2.62 1.22 -1.44", "H -3.62 -1.20 -0.01", "H -2.54 -0.67 1.27", "H -3.73 0.46 0.64", "H -1.85 1.72 -2.02", "H -3.11 1.98 -0.82", "H -3.38 0.85 -2.15", "H -0.14 0.69 -2.79", "H -2.29 -1.03 -1.78", "O 1.98 3.12 -2.80", "O 2.82 0.12 -3.22", "O 4.15 1.84 -1.89", "H -5.21 -0.29 -0.87", "O 0.32 -1.89 -3.86", "H 3.13 5.31 -0.71", "H 6.34 2.44 -3.59", "H 8.02 4.02 -2.30", "O 10.17 4.53 -1.85", "O -5.61 -0.73 -1.63", "O 5.84 1.74 -4.06", "O -2.56 -1.71 -2.50", "Zn 3.94 3.61 -2.48", "O 7.46 3.86 -3.07", "O 3.77 5.31 -1.42", "Ga 4.73 0.50 -3.10", "Ga 2.13 -1.45 -3.83", "O 3.39 -2.75 -3.41", "Ga -1.57 -1.63 -4.06", "O 1.41 5.89 -3.71", "H 10.11 5.44 -1.55", "In -4.65 -2.26 -2.72"]}, "run_times": ["the ground state of a slab in VASP, in PBEsol and then r²SCAN and then HSE06, with its answer to a field (143 atoms): 1,880 s on 16 vCPUs (AMD EPYC).", "a core hole of a slab in VASP, in PBEsol and then r²SCAN and then HSE06, 7 runs (143 atoms): 1,244 to 1,875 s each on 16 vCPUs (AMD EPYC, Intel Xeon)."]}